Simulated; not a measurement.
{"property": "XPS core-level shifts at a defect", "host": "monoclinic HfO₂", "formula": "HfO2", "space_group": "P2_1/c", "defect": "Mg on a site of Hf next to an interstitial Cu", "symbol": "Mg_Hf–Cu_i(-1)", "charge": -1, "series": ["Core-level shifts of Cu in monoclinic HfO₂", "Core-level shifts of Mg in monoclinic HfO₂", "Core-level shifts of the host's atoms around a guest on a site of Hf next to an interstitial Cu in monoclinic HfO₂"], "method": "Every value is calculated by DFT, and not measured, in the plane-wave PAW program VASP 6.6.1. The cell has 144 sites, on a lattice from r²SCAN in our DFT code, with one mean-value k-point, a cutoff of 410 eV, a finer grid for the density than usual and the PAW files Cu, Hf_sv_GW, Mg_GW and O. The start is the lowest state of this charge in an earlier search of many sites, shapes and spins, in r²SCAN and HSE06. Its relaxation is in the meta-GGA r²SCAN, as a closed shell. That state's bonds, charges and core levels are used to choose at most three atoms, within 5.5 Å of the defect. On that structure, r²SCAN, the screened hybrid HSE06 and the GGA PBEsol give each one's binding energy as the difference of two total energies (ΔSCF), without and with a whole core hole. Its electron leaves the cell, the valence electrons relax, and the atoms and the other core electrons are held. The hole has no spin, and there is no spin–orbit coupling. Such an energy holds a constant of the PAW file, so only its shift is given, from a reference in the same supercell. Our own code aligns each cell with the perfect one by its far atoms' core levels, and takes out the potential of a charged defect's images, as Kumagai and Oba's point charges (Phys. Rev. B 89, 195205) in the crystal's calculated static permittivity. Bader charges are from critic2, with the smooth valence density summed in the whole density's basins, so they can differ from all-electron ones. The warm-ups start from neutral atoms' density, which in a charged cell draws a harmless warning from VASP's mixer (BRMIX).", "definitions": "A positive shift is to a higher binding energy. It's that between two peaks of one sample, with one Fermi level, in the limit of few defects. A defect that moves the Fermi level also moves all the peaks together, which isn't counted. A charged defect's own potential is counted, with no screening by free carriers or by a nearby defect of the other sign. The initial-state part is from the Kohn–Sham core level in the ground state, and the screening part is the rest, which is negative where the electrons screen the hole better than at the reference. The final state is the one that an SCF with a closed shell reached, and there are no satellites, widths or intensities. Few atoms lie beside a dilute defect, so a shift doesn't show that its peak could be seen. A small v is a vacancy.", "lab_check": "This method missed its lab check, whose mark was a mean miss of 25%. On 36 shifts of a host's atom with one or two known bonds changed, r²SCAN's mean miss was 0.63 eV, or 56% of the measured shifts' mean size (59% in HSE06 and 52% in PBEsol). Of the 34 that were measured at 0.3 eV or more, it gave 33 the right sign and 1 almost no shift, but it gave the smaller shift of Si–H in silicon the wrong sign. All are lines of O, C, Si, Ge or As, so no metal's line was checked, and none was measured at a lone defect in a bulk crystal. They are of the same bond at a surface, at an interface or in a film, where its strain, screening and charge differ. Our shift was too large in 13 of the 14 where our defect was charged (mostly O–H), and too small in 15 of the 22 where it was neutral. On 6 shifts between two forms of a guest, mostly in heavily doped or implanted samples, r²SCAN's mean miss was 2.55 eV (89%), with every sign right. Most of that miss is from two shifts in SiO₂ between forms of opposite charge, which it made about 2.5 times too large.", "known_error": "In our tests in r²SCAN, a cell about twice as large moved 35 shifts at 16 charged defects by a mean 0.02 eV (1.5% of their mean size) and at most 0.08, and 12 shifts at 6 neutral ones by a mean 0.04 eV (6%) and at most 0.15, at a deep defect in silicon. A cutoff of 600 eV with harder PAW files for the light elements moved 20 shifts by a mean 0.01 eV (0.7%). Like atoms' core levels in the perfect cells differ by up to 0.04 eV, and mostly by under 0.01, so a shift of under 0.1 eV means little. Searching 61 defects again, with three times the random moves, found a lower state at 7 of their 183 stable charges (4%).", "notes": ["In our test on one pair of gas molecules, the frozen core of this PAW file for Mg made the Mg 2p shift 13% larger than all-electron ΔSCF's in PySCF."], "lines": [{"line": "Cu 2p", "atom": "Cu1", "which": "the defect's own Cu", "neighbours_in_r²SCAN": "5 O at 2.04 to 2.16 Å, 1 Mg at 2.41 Å and 1 Hf at 2.70 Å", "Bader_charge_in_r²SCAN_e": 0.65, "against": "the line of Cu_Hf(-3) in the same crystal", "shift_eV": {"r²SCAN": 1.87, "HSE06": 1.93, "PBEsol": 1.8}, "agreement_between_methods": "The three methods agree on the sign. They span 0.13 eV, or 7% of their mean size.", "parts_in_r²SCAN_eV": {"initial_state": 1.96, "screening": -0.09}, "alignment_and_images_included_in_r²SCAN_eV": 0.45, "reference_sites_in_r²SCAN": [{"neighbours": "4 O at 1.96 to 2.48 Å", "Bader_charge_e": 0.78}]}, {"line": "Mg 2p", "atom": "Mg2", "which": "the defect's own Mg", "neighbours_in_r²SCAN": "6 O at 1.99 to 2.40 Å and 1 Cu at 2.41 Å", "Bader_charge_in_r²SCAN_e": 1.69, "against": "the line of Mg_Hf(-2) in the same crystal", "shift_eV": {"r²SCAN": 0.06, "HSE06": 0.06, "PBEsol": 0.03}, "agreement_between_methods": "The three methods agree that it's within 0.1 eV of zero. They span 0.03 eV.", "parts_in_r²SCAN_eV": {"initial_state": 0.25, "screening": -0.19}, "alignment_and_images_included_in_r²SCAN_eV": 0.28, "reference_sites_in_r²SCAN": [{"neighbours": "7 O at 2.01 to 2.49 Å", "Bader_charge_e": 1.71}]}, {"line": "O 1s", "atom": "O9", "which": "the O whose bonds the defect changes most, or one of several such, which is on or near a site of its own, 2.1 Å from the nearest part of the defect", "neighbours_in_r²SCAN": "2 Hf at 2.02 to 2.11 Å, 1 Mg at 2.10 Å and 1 Cu at 2.16 Å", "Bader_charge_in_r²SCAN_e": -1.33, "against": "the line of O on the same kind of site in the perfect crystal", "shift_eV": {"r²SCAN": -0.48, "HSE06": -0.53, "PBEsol": -0.45}, "shift_from_the_mean_line_of_all_its_sites_eV": {"r²SCAN": -0.73, "HSE06": -0.79, "PBEsol": -0.69}, "agreement_between_methods": "The three methods agree on the sign. They span 0.08 eV, or 16% of their mean size.", "parts_in_r²SCAN_eV": {"initial_state": -0.38, "screening": -0.1}, "alignment_and_images_included_in_r²SCAN_eV": -0.19, "reference_sites_in_r²SCAN": [{"share": 0.5, "neighbours": "4 Hf at 2.14 to 2.25 Å", "Bader_charge_e": -1.36, "shift_from_the_mean_eV": 0.24}, {"is_this_atom's": true, "share": 0.5, "neighbours": "3 Hf at 2.04 to 2.14 Å", "Bader_charge_e": -1.3, "shift_from_the_mean_eV": -0.24}]}], "structure_in_r²SCAN": {"shape": "One Cu lies between the sites, with 5 O at 2.04 to 2.16 Å, 1 Mg at 2.41 Å and 1 Hf at 2.70 Å. One Mg lies 0.38 Å from a 7-fold site of Hf, with 6 O at 1.99 to 2.40 Å and 1 Cu at 2.41 Å. Those two atoms are 2.41 Å apart.", "largest_force_eV_per_Å": 0.02, "triplet_above_the_closed_shell_at_this_structure_and_k_point_eV": 3.34, "nearest_and_most_shifted_atoms": {"columns": "atom, x, y and z (Å from the defect's middle), Bader charge (e), and initial-state shift (eV; Cu 2p, Hf 4f, Mg 2p and O 1s) from its own site in the perfect crystal, or for one of the defect's own atoms from its reference", "rows": ["Cu1 -0.598 0.213 1.021 +0.65 +1.96", "Mg2 0.598 -0.213 -1.021 +1.69 +0.25", "O3 -0.226 -0.903 -2.690 -1.34 -0.65", "O4 -1.675 1.781 1.770 -1.31 +0.32", "O5 2.156 -1.374 -1.689 -1.40 -0.62", "O6 1.189 1.220 0.809 -1.36 -0.19", "O7 1.664 1.344 -1.877 -1.38 -0.44", "O8 -1.114 -0.901 2.709 -1.31 +0.23", "O9 -1.193 0.879 -0.945 -1.33 -0.38", "O10 -0.594 -1.700 0.081 -1.32 -0.37", "Hf11 -2.882 0.194 2.454 +2.61 -0.10", "O12 1.811 -1.385 1.096 -1.34 -0.75", "Hf13 0.158 -2.391 1.939 +2.63 -0.25", "Hf14 0.133 2.821 1.990 +2.63 -0.13", "O15 0.733 1.321 3.399 -1.37 -0.15", "Hf16 -2.364 2.361 -0.228 +2.64 -0.16", "Hf17 0.981 -2.386 -3.270 +2.65 -0.35"]}, "references": {"Cu_Hf(-3)": "One Cu lies 0.73 Å from a 7-fold site of Hf, with 4 O at 1.96 to 2.48 Å.", "Mg_Hf(-2)": "One Mg lies on a 7-fold site of Hf, with 7 O at 2.01 to 2.49 Å."}, "primitive_cell_Å": ["5.1136 0.0000 -0.0068", "0.0000 5.1816 0.0000", "-0.8647 0.0000 5.2237"], "supercell_matrix": [[-1, 2, -1], [1, 2, 1], [2, -1, -1]], "nearest_image_Å": 12.4}, "run_times": ["r²SCAN relaxation in VASP, with core levels and a triplet's single point, 3 runs (144 to 145 atoms): 905 to 3,014 s each on 16 vCPUs (AMD EPYC, Intel Xeon).", "r²SCAN relaxation of the perfect cell in VASP, with core levels (144 atoms): 401 s on 16 vCPUs (AMD EPYC).", "r²SCAN single point in VASP, and its Bader charges in critic2, 4 runs (144 to 145 atoms): 417 to 669 s each on 16 vCPUs (AMD EPYC, Intel Xeon).", "r²SCAN single points without a core hole and with each, in VASP, from a semilocal warm-up, 4 runs (144 to 145 atoms): 464 to 1,840 s each on 16 vCPUs (AMD EPYC, Intel Xeon).", "HSE06 single point without a core hole, in VASP, from a semilocal warm-up, 4 runs (144 to 145 atoms): 1,344 to 2,356 s each on 16 vCPUs (AMD EPYC).", "HSE06 single point with a core hole, in VASP, from a semilocal warm-up, 7 runs (144 to 145 atoms): 1,078 to 2,553 s each on 16 vCPUs (AMD EPYC, Intel Xeon).", "PBEsol single points without a core hole and with each, in VASP, from a semilocal warm-up, 4 runs (144 to 145 atoms): 318 to 1,662 s each on 16 vCPUs (AMD EPYC).", "PBEsol single point without a core hole, in VASP, from a semilocal warm-up (144 atoms): 178 s on 16 vCPUs (AMD EPYC)."]}